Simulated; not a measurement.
{"formula": "MnV3O8", "space_group": "Cm", "property": "magnetic moments under pressure", "method": {"name": "r²SCAN+U (U = 1.7 eV on Mn and 1 eV on V), from cells of slightly less and more volume with the shape and atoms relaxed, at 0 K", "program": "dft", "known_error": "In our tests of r²SCAN on three strongly magnetic metals, the net moment's fall with pressure was within 12% of the measured one in two of them, but three times too small in YFe₂, and in 29 crystals whose d ln m/d ln V was 1 or more, another meta-GGA found no magnetic order in half, and typically differed by a factor of two in the rest."}, "notes": ["The remaining notes are on the crystal's structure and ground state.", "r²SCAN+U can choose the wrong magnetic order, or give one to a crystal that really has none."], "caution": "The crystal's structure or ground state is in some doubt; see the notes after the results.", "structure": {"cell": {"a": 11.831, "b": 3.731, "c": 6.534, "beta": 106.17}, "sites": [["Mn", "2a", 0, 0, 0], ["V", "2a", 0.1096, 0, 0.5815], ["V", "2a", 0.3046, 0, 0.0116], ["V", "2a", 0.4094, 0, 0.5826], ["O", "2a", 0.0843, 0, 0.326], ["O", "2a", 0.1566, 0, 0.9528], ["O", "2a", 0.2654, 0, 0.6761], ["O", "2a", 0.3498, 0, 0.3192], ["O", "2a", 0.4662, 0, 0.9521], ["O", "2a", 0.5779, 0, 0.615], ["O", "2a", 0.839, 0, 0.0175], ["O", "2a", 0.9507, 0, 0.6398]], "relaxed_in": "r²SCAN+U (U = 1.7 eV on Mn and 1 eV on V)", "starting_structure": "a calculated one from the Alexandria database"}, "values": {"log_moment_slope_with_log_volume": 0.07, "hydrostatic_bulk_modulus_GPa": 143}, "ground_state": {"method": "r²SCAN+U", "program": "dft", "energy_above_hull_meV_per_atom": 47, "magnetic_order": "ferromagnetic", "kind_of_order_is_decided_in_this_method": false}, "notes_on_the_results": {"notes": ["With 2% less and more volume (steps of 0.02 in ln V), and the shape and atoms relaxed, in the same magnetic order, the pressure changes by +3.04 and −2.69 GPa, which is a bulk modulus of 143 GPa. Each 1% of volume changes a by 0.30%, b by 0.23% and c by 0.48%, and the angles too.", "The integral of the spin density's size, which is 0.59 μB per atom, changes by −0.14% when squeezed and by +0.15% when stretched, so d ln m/d ln V is 0.07. The net moment doesn't change.", "The remaining notes are on the crystal's structure and ground state.", "The magnetic order is undecided, since the lowest states are too close to rank with confidence.", "The crystal comes out as a metal with its U, which suits insulators: a U favours moments, and an order of charges or orbitals that would open a gap can be missed."]}, "run_times": {"this_property": ["r²SCAN+U relaxation in a fixed cell, 7 runs (12 atoms, 756 k-points, spin-polarised): from 91 s (4 steps) to 2.4 min (6 steps) on 16 vCPUs (AMD EPYC), summing to 13 min."]}}